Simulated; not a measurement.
{"formula": "CaGd2Po4", "space_group": "P2/m", "property": "relaxed structure and formation energy", "method": {"name": "r²SCAN+rVV10", "program": "our DFT code", "known_error": "On compounds with a large volume per atom in our tests, it missed measured formation enthalpies by 0.06 eV per atom and volumes by 1.7% on average."}, "notes": ["DFT took every step of the relaxation. No distortion of lower symmetry was looked for, except any that an order of spins or orbitals brings, so the crystal may be unstable against one.", "The values with spin–orbit coupling rest on a further run, with no atom moved and the spins started along c. All the others leave it out. In our tests on six compounds, our DFT code and VASP differed by 0.01 eV per atom on average in the coupling's effect on the formation energy.", "The hull is built from a list of measured and predicted phases of these elements, in the same method. Most of those were relaxed by a learned potential and then loosely by DFT, which in a few left the potential's cell as it was.", "Without spin–orbit coupling, which lowers free atoms of Tl, Pb, Bi and Po, the cohesive energy is too high.", "The density takes Po's mass number as 209.", "A label such as Gd1 counts that element's sites, in the structure's order.", "Nearly all the compounds of Po from which the hull is built are copies of like elements' compounds, so a missing competing phase is likelier than usual.", "Polonium has no stable isotope, so this crystal is radioactive.", "Its gap is called direct or indirect in the zone of the magnetic cell, which is twice as large as the crystal's primitive cell and folds its bands.", "Its band edges weren't searched for again with spin–orbit coupling, so its gap with that may be too wide. Its two gaps alone don't show whether spin–orbit coupling has inverted the bands.", "Without spin–orbit coupling, the gap in r²SCAN+rVV10 of a compound of Pb, Bi or Po can be far wider than the real one, as it is in PbTe and Bi₂Te₃.", "With spin–orbit coupling a gap in r²SCAN+rVV10 is usually too narrow, unless the bands are inverted, so it needn't be nearer the real one than the gap without.", "r²SCAN+rVV10 can choose the wrong magnetic order, or give one to a crystal that really has none."], "structure": {"cell": {"a": 7.718, "b": 4.505, "c": 7.826, "beta": 108.17}, "sites": [["Ca", "1a", 0, 0, 0], ["Gd", "1f", 0, 0.5, 0.5], ["Gd", "1g", 0.5, 0, 0.5], ["Po", "2m", 0.2516, 0, 0.7472], ["Po", "2n", 0.2612, 0.5, 0.2469]], "relaxed_in": "r²SCAN+rVV10", "before_relaxation": {"source": "a guess, made by putting other elements into another crystal's structure, with its cell estimated from like compounds, by learned potentials and a fit to DFT's volumes", "space_group": "P2/m", "cell": {"a": 7.77, "b": 4.529, "c": 7.954, "beta": 108.12}, "sites": [["Ca", "1a", 0, 0, 0], ["Gd", "1f", 0, 0.5, 0.5], ["Gd", "1g", 0.5, 0, 0.5], ["Po", "2m", 0.2451, 0, 0.7378], ["Po", "2n", 0.2593, 0.5, 0.2544]]}}, "values": {"formation_energy_eV_per_atom": -1.392, "energy_above_hull_meV_per_atom": 15, "cohesive_energy_eV_per_atom": 4.33, "band_gap_eV": 0.76, "gap_is_direct": true, "least_direct_gap_eV": 0.76, "density_g_per_cm3": 7.65, "volume_Å3_per_atom": 36.93, "magnetic_order": "antiferromagnetic", "kind_of_order_is_decided_in_this_method": true, "net_moment_μB_per_formula_unit": 0.0, "formation_energy_with_spin_orbit_eV_per_atom": -1.281, "band_gap_with_spin_orbit_eV": 0.11, "dimensions_of_bonding": 3, "is_polar": false, "nearest_neighbours_Å": {"Gd–Po": 3.12, "Ca–Po": 3.17}, "neighbours": {"Ca": "6 Po (2 at 3.17 and 4 at 3.23 Å) [octahedron]", "Gd1": "6 Po (4 at 3.20 and 2 at 3.24 Å) [octahedron]", "Gd2": "6 Po (2 at 3.12 and 4 at 3.18 Å) [octahedron]", "Po1": "3 Gd (1 at 3.12 and 2 at 3.20 Å) and 1 Ca at 3.17 Å", "Po2": "3 Gd (2 at 3.18 and 1 at 3.24 Å) and 2 Ca at 3.23 Å"}, "lowest_mixture_of_other_formulas": [{"formula": "Gd2Po3", "space_group": "Fddd", "share_of_atoms": 0.714, "formation_energy_eV_per_atom": -1.317, "structure_is_by_analogy": true}, {"formula": "CaPo", "space_group": "Fm-3m", "share_of_atoms": 0.286, "formation_energy_eV_per_atom": -1.632, "structure_is_by_analogy": true}], "energy_above_that_mixture_meV_per_atom": 15}, "notes_on_the_results": {"notes": ["The formation energy is relative to fcc Ca, ferromagnetic hcp Gd and simple cubic Po.", "Another structure of this formula, one built by analogy in space group I-42d, lies 35 meV per atom above the crystal.", "The relaxed crystal is itself among the listed phases, one built by analogy with a form of CaY₂Te₄."]}, "run_times": {"relaxation_and_ground_state": ["Our DFT code, r²SCAN+rVV10 single point, 6 runs (7 atoms, spin-polarised): from 67 s (32 k-points) to 2.0 min (96 k-points, light settings) on 4 vCPUs (Intel Xeon), summing to 10 min.", "Our DFT code, r²SCAN+rVV10 single point, 9 runs (spin-polarised): from 41 s (14 atoms, 40 k-points, light settings) to 1.9 min (28 atoms, 20 k-points, light settings) on 16 vCPUs (Intel Xeon), summing to 9.3 min.", "Our DFT code, r²SCAN+rVV10 relaxation, 6 runs (spin-polarised): from 85 s (7 atoms, 144 k-points, 3 steps) to 7.1 min (14 atoms, 80 k-points, 2 steps) on 16 vCPUs, summing to 19 min.", "Our DFT code, r²SCAN+rVV10 single point with band energies, 3 runs (14 atoms, spin-polarised): from 2.4 min (36 k-points, bands at 13 k-points) to 6.1 min (80 k-points, bands at 108 k-points) on 16 vCPUs (Intel Xeon), summing to 12 min.", "Our DFT code, r²SCAN+rVV10+SOC single point with band energies (14 atoms, 36 k-points, bands at 13 k-points): 9.3 min on 16 vCPUs (Intel Xeon).", "Together these used 14 vCPU-hours."]}}